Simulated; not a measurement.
{"guest": "F", "face": "CoSi₂(111)", "about": "F on the face and between the atoms under it. That bears on whether it gathers at the face of a growing film of CoSi2, or is buried in it. The face was cut from the crystal with a = 5.35 Å, with Si outermost. ", "coverage": "2 F atoms in the cell, or 4.0 on each nm². One goes under the face while the others stay on their sites.", "method": "Plane-wave PAW DFT in VASP 6.6.1, with its usual datasets at 450 eV. rev-vdW-DF2 made the structures, from the proposals of the learned potential PET-MAD. RPBE, BEEF-vdW and r²SCAN+rVV10 are single points on those, with all lengths scaled to each one's own lattice. The face is an ideal one, in a small cell with no other defect, and energies are electronic unless they say otherwise. The slab is Co16Si32, 10.7 Å thick with its lowest 12 atoms held, in a cell of 0.50 nm² by 24.3 Å. Its k-mesh is 3×3 for structures and 5×5 for energies, which are extrapolated from a Gaussian smearing of 0.2 eV, and have a dipole correction. The slab's runs have no spin, and each state was tested for a magnet from one start in rev-vdW-DF2. Against rev-vdW-DF2's, lengths are +0.7% in RPBE, +0.2% in BEEF-vdW, -0.7% in r²SCAN+rVV10. A depth is measured from the surface that a ball of radius 4 Å traces as it rolls over the film's nuclei. An atom is on the face where that is negative, shallow down to 2.58 Å, and deep from there to 5.16 Å.", "search": "PET-MAD relaxed 64 layers on the lone atom's sites, and DFT 1 of them. The layer is the lowest whose atoms all stay apart and on the face. The atom that goes under is PET-MAD's most weakly bound, among those whose removal moves no other by over 0.9 Å, if there are any. PET-MAD relaxed 277 starts of that atom, on the face and under it, and found 32 minima that leave the other atoms on their sites. DFT relaxed the lowest few of each zone, and also started in up to three shallow holes where PET-MAD has no minimum. A zone's state is the lowest that ended there. Any structure in which whole planes of the film had slid was set aside, even if lower, since these values are for the unfaulted film. PET-MAD then tried 138 bands between near minima, and 96 pushes of the atom. A top is the highest saddle that DFT converged on the lowest route that was found between two states, and was followed down on both sides. A route may begin at any site on the face whose depth is less than −0.8 Å, since moves along the face are taken to be easier. A lower state or route may exist, and a hop this near the face needn't have the bulk's barrier. Last, as a test, each buried state with a film atom over 0.6 Å off its clean site was shaken at random, by about 0.08 Å an atom, and relaxed again. One such shake can miss an unstable state.", "known_errors": ["Our check against measurements, mostly quoted ones, had only lone atoms in pure metals, with no halogen and only two on a lattice site. It added the interstitials' zero-point energies. For the deepest H's energy against the enthalpy of solution in the bulk, in 14 cases (H), rev-vdW-DF2 was off by a mean 0.11 eV (24% of their mean size), and by 21% in the changes between them, which met our mark. The first figure is 42% in RPBE, 52% in BEEF-vdW and 23% in r²SCAN+rVV10. For the face's state against the deepest, beside the enthalpy of segregation, in 15 cases (C, S, Si and H), rev-vdW-DF2 was off by a mean 0.29 eV (23% of their mean size), and by 56% in the changes between them, which missed our mark. The first figure is 25% in RPBE, 25% in BEEF-vdW and 30% in r²SCAN+rVV10. Those on a lattice site were off by 0.70 eV (50%) and 0.75 eV (79%), against measurements that we had marked beforehand as weak.", "For the barriers against measured ones, most of which are of diffusion in the bulk and were set beside the inner hop's, in 15 cases (C, H, N and O), rev-vdW-DF2 was off by a mean 0.24 eV (18% of their mean size), and by 34% in the changes between them, which missed our mark. The first figure is 17% in RPBE, 19% in BEEF-vdW and 19% in r²SCAN+rVV10.", "In random samples, the differences between a case's states and tops moved by a mean 0.01 eV (1% of their mean size) and at most 0.10 eV, in 174 cases, with two more k-points each way in rev-vdW-DF2. Lone atoms' formation energies then moved by a mean 0.01 eV (1% of their mean size) and at most 0.14 eV, in 171 cases. The Bader charges' grid wasn't tested.", "Our DFT code, a second code with its own datasets, differed on the energies between states and tops by a mean 0.02 eV (1% of their mean size) and at most 0.14 eV, in 122 cases, and in r²SCAN+rVV10 by a mean 0.02 eV (1% of their mean size) and at most 0.15 eV, in 122 cases. It didn't repeat the formation energies.", "On lattice sites, a larger slab moved those differences in rev-vdW-DF2 by a mean 0.11 eV (13% of their mean size) and at most 0.53 eV, in 18 cases, and the formation energies by a mean 0.09 eV (5% of their mean size) and at most 0.59 eV, in 20 cases.", "Between the atoms, a larger slab moved those differences in rev-vdW-DF2 by a mean 0.08 eV (4% of their mean size) and at most 0.37 eV, in 9 cases, and the formation energies by a mean 0.05 eV (4% of their mean size) and at most 0.20 eV, in 9 cases.", "With three times the starts, on the same potential, 1 of 119 states and 1 of 15 tops were new or over 0.05 eV lower."], "states": {"on the face": {"mean_formation_energy_eV": {"from": "HF less ½ H2, in the gas", "rev-vdW-DF2": -1.2, "RPBE": -1.04, "BEEF-vdW": -1.22, "r²SCAN+rVV10": -1.32, "range": "0.28 eV, 23% of their mean size", "signs": "agree"}, "in_rev-vdW-DF2": {"depth_Å": -1.63, "height_over_the_clean_face's_outermost_atoms_Å": 1.61, "nearest_neighbours_Å": {"Si": [1.63]}, "nearest_other_guest_Å": 3.78, "bader_charge_e": -0.83, "largest_move_of_a_film_atom_Å": 0.14, "strain_energy_of_the_film_without_its_guests_on_the_structures_mesh_eV": 0.26, "wavenumbers_cm-1": "67 91 618", "it_and_its_neighbours_Å": "F 0.00 0.00 1.61; Si 0.01 0.00 -0.02; F 1.89 -3.27 1.61"}}, "shallow": {"energy_over_that_on_the_face_eV": {"rev-vdW-DF2": 3.48, "RPBE": 3.73, "BEEF-vdW": 3.68, "r²SCAN+rVV10": 3.69, "range": "0.25 eV, 7% of their mean size", "signs": "agree"}, "in_rev-vdW-DF2": {"depth_Å": 1.94, "height_over_the_clean_face's_outermost_atoms_Å": -2.3, "nearest_neighbours_Å": {"Si": [1.73, 2.18], "Co": [1.94]}, "nearest_other_guest_Å": 5.31, "bader_charge_e": -0.9, "largest_move_of_a_film_atom_Å": 1.2, "strain_energy_of_the_film_without_its_guests_on_the_structures_mesh_eV": 2.38, "wavenumbers_cm-1": "129 330 485", "it_and_its_neighbours_Å": "F 0.00 0.00 -2.30; Si 0.00 1.69 -2.68; Co 0.00 -1.09 -3.90; Si 0.00 -0.79 -0.27; F 0.00 -3.24 1.92"}}, "deep": {"energy_over_that_on_the_face_eV": {"rev-vdW-DF2": 3.57, "RPBE": 3.79, "BEEF-vdW": 3.71, "r²SCAN+rVV10": 3.72, "range": "0.22 eV, 6% of their mean size", "signs": "agree"}, "in_rev-vdW-DF2": {"depth_Å": 2.88, "height_over_the_clean_face's_outermost_atoms_Å": -3.35, "nearest_neighbours_Å": {"Si": [1.82, 1.87], "Co": [1.97]}, "nearest_other_guest_Å": 6.18, "bader_charge_e": -0.95, "largest_move_of_a_film_atom_Å": 0.73, "strain_energy_of_the_film_without_its_guests_on_the_structures_mesh_eV": 2.79, "wavenumbers_cm-1": "211 355 429", "it_and_its_neighbours_Å": "F 0.00 0.00 -3.35; Si -0.80 1.49 -2.69; Si 1.36 0.17 -4.61; Co -1.03 -1.68 -3.40; F -0.96 -3.30 1.79"}}}, "barriers": {"rates": "By transition-state theory for one atom, at kT/h over the highest in free energy of the top and the two states, with no tunnelling or count of equivalent paths. Only that atom vibrates, harmonically and as in rev-vdW-DF2, with modes under 50 cm⁻¹ raised to that. At a top it has the two modes across its own motion.", "°C": [200, 300, 400], "from the face to the shallow state": {"route": "PET-MAD's route has 4 saddles, of which DFT tried the highest 3. DFT tried the tops of 2 routes.", "inward": {"barrier_eV": {"rev-vdW-DF2": 4.28, "RPBE": 4.67, "BEEF-vdW": 4.52, "r²SCAN+rVV10": 4.79, "range": "0.51 eV, 11% of their mean size"}, "rev-vdW-DF2_zero_point_change_to_the_top_eV": -0.02, "rev-vdW-DF2_prefactor_at_300_°C_per_s": "1.3e+12", "log10_rate_constant_per_s": {"rev-vdW-DF2": [-33.4, -25.4, -19.8], "RPBE": [-37.4, -28.8, -22.7], "BEEF-vdW": [-35.9, -27.5, -21.6], "r²SCAN+rVV10": [-38.8, -29.9, -23.6], "range": [5.4, 4.5, 3.8]}}, "outward": {"barrier_eV": {"rev-vdW-DF2": 0.81, "RPBE": 0.94, "BEEF-vdW": 0.84, "r²SCAN+rVV10": 1.09, "range": "0.28 eV, 30% of their mean size"}, "rev-vdW-DF2_zero_point_change_to_the_top_eV": -0.03, "rev-vdW-DF2_prefactor_at_300_°C_per_s": "5.7e+12", "log10_rate_constant_per_s": {"rev-vdW-DF2": [4.4, 5.9, 6.9], "RPBE": [3.0, 4.7, 6.0], "BEEF-vdW": [4.0, 5.6, 6.7], "r²SCAN+rVV10": [1.3, 3.4, 4.8], "range": [3.1, 2.5, 2.1]}}, "top_in_rev-vdW-DF2": {"depth_Å": 1.86, "height_over_the_clean_face's_outermost_atoms_Å": -2.07, "nearest_neighbours_Å": {"Si": [2.06, 2.22, 2.45, 2.45], "Co": [2.08, 2.31]}, "nearest_other_guest_Å": 4.05, "bader_charge_e": -0.84, "largest_move_of_a_film_atom_Å": 0.47, "strain_energy_of_the_film_without_its_guests_on_the_structures_mesh_eV": 1.0, "wavenumbers_cm-1": "240 285", "it_and_its_neighbours_Å": "F 0.00 0.00 -2.07; Si -1.32 -1.22 -1.05; Co -1.22 1.09 -0.79; Si -1.43 1.32 -3.15; Co -1.30 -0.98 -3.71; Si 0.59 -2.21 -2.96; Si 0.66 -0.02 0.29; F 0.69 -0.05 1.92"}, "minima_on_its_two_sides_in_rev-vdW-DF2": {"outer": {"is": "shallow", "depth_Å": 1.77, "eV_against_the_top_on_the_structures_mesh": -0.17}, "inner": {"is": "shallow", "depth_Å": 1.6, "eV_against_the_top_on_the_structures_mesh": -0.85}}}, "from the shallow state to the deep state": {"route": "PET-MAD's route has 1 saddle. DFT tried the tops of 3 routes.", "inward": {"barrier_eV": {"rev-vdW-DF2": 0.55, "RPBE": 0.53, "BEEF-vdW": 0.54, "r²SCAN+rVV10": 0.62, "range": "0.09 eV, 16% of their mean size"}, "rev-vdW-DF2_zero_point_change_to_the_top_eV": -0.01, "rev-vdW-DF2_prefactor_at_300_°C_per_s": "3.9e+12", "log10_rate_constant_per_s": {"rev-vdW-DF2": [6.8, 7.9, 8.6], "RPBE": [7.1, 8.1, 8.8], "BEEF-vdW": [7.0, 8.0, 8.7], "r²SCAN+rVV10": [6.1, 7.2, 8.0], "range": [1.0, 0.9, 0.8]}}, "outward": {"barrier_eV": {"rev-vdW-DF2": 0.46, "RPBE": 0.47, "BEEF-vdW": 0.5, "r²SCAN+rVV10": 0.59, "range": "0.13 eV, 26% of their mean size"}, "rev-vdW-DF2_zero_point_change_to_the_top_eV": -0.01, "rev-vdW-DF2_prefactor_at_300_°C_per_s": "5.7e+12", "log10_rate_constant_per_s": {"rev-vdW-DF2": [8.0, 8.8, 9.4], "RPBE": [7.9, 8.8, 9.4], "BEEF-vdW": [7.5, 8.5, 9.1], "r²SCAN+rVV10": [6.6, 7.7, 8.4], "range": [1.4, 1.1, 1.0]}}, "top_in_rev-vdW-DF2": {"depth_Å": 2.46, "height_over_the_clean_face's_outermost_atoms_Å": -2.81, "nearest_neighbours_Å": {"Si": [1.71], "Co": [1.97]}, "nearest_other_guest_Å": 5.84, "bader_charge_e": -0.91, "largest_move_of_a_film_atom_Å": 0.89, "strain_energy_of_the_film_without_its_guests_on_the_structures_mesh_eV": 2.96, "wavenumbers_cm-1": "245 519", "it_and_its_neighbours_Å": "F 0.00 0.00 -2.81; Si 0.57 1.61 -2.64; Co 0.81 -1.56 -3.69; F 0.75 -3.30 1.96"}, "minima_on_its_two_sides_in_rev-vdW-DF2": {"outer": {"is": "shallow", "depth_Å": 1.94, "eV_against_the_top_on_the_structures_mesh": -0.6}, "inner": {"is": "deep", "depth_Å": 2.88, "eV_against_the_top_on_the_structures_mesh": -0.41}}}}, "doubts": ["Some of these results are doubtful; see the notes after them."], "notes_on_the_results": {"doubts": ["The shallow state isn't the lowest that was found. A structure with one of the film's atoms moved by over 1.5 Å lies 0.10 eV lower, in rev-vdW-DF2 on the structures' mesh, and such structures weren't sought for themselves.", "The deep state has a whole plane of the film shifted sideways by 0.5 Å, so its energy may depend on the slab's size.", "The top before the deep state has a whole plane of the film shifted sideways by 0.3 Å, so its energy may depend on the slab's size."]}, "run_times": ["rev-vdW-DF2 single points on a crystal at several volumes in VASP (3 atoms): 390 s on 16 vCPUs (AMD EPYC).", "RPBE single points on a crystal at several volumes in VASP (3 atoms): 37 s on 16 vCPUs (AMD EPYC).", "BEEF-vdW single points on a crystal at several volumes in VASP (3 atoms): 445 s on 16 vCPUs (AMD EPYC).", "r²SCAN+rVV10 single points on a crystal at several volumes in VASP (3 atoms): 148 s on 16 vCPUs (AMD EPYC).", "a search with the learned potential PET-MAD, 11 runs (48 to 50 atoms): 10 to 3,551 s each on 16 vCPUs (AMD EPYC, Intel Xeon).", "rev-vdW-DF2 relaxation of a slab in VASP, with the learned potential PET-MAD choosing the steps, 23 runs (48 to 50 atoms): 224 to 2,348 s each on 16 vCPUs (AMD EPYC, Intel Xeon).", "rev-vdW-DF2 single point on a slab in VASP, with Bader's charges by critic2, 9 runs (48 to 50 atoms): 337 to 655 s each on 16 vCPUs (AMD EPYC, Intel Xeon).", "RPBE, BEEF-vdW and r²SCAN+rVV10 single points on a slab in VASP, 8 runs (48 to 50 atoms): 1,549 to 5,184 s each on 16 vCPUs (AMD EPYC, Intel Xeon).", "rev-vdW-DF2 test for spin in VASP (48 atoms): 543 s on 16 vCPUs (Intel Xeon).", "rev-vdW-DF2 test for spin, force constants of a guest, and single point without it in VASP, 7 runs (50 atoms): 783 to 4,645 s each on 16 vCPUs (AMD EPYC, Intel Xeon).", "rev-vdW-DF2 search for a saddle in VASP, with the learned potential PET-MAD choosing the steps, 17 runs (50 atoms): 262 to 1,307 s each on 16 vCPUs (AMD EPYC, Intel Xeon).", "rev-vdW-DF2 relaxations from a saddle's two sides in VASP, with the learned potential PET-MAD choosing the steps, 5 runs (50 atoms): 374 to 1,671 s each on 16 vCPUs (AMD EPYC, Intel Xeon).", "rev-vdW-DF2 band between two minima in VASP, with the learned potential PET-MAD choosing the steps (50 atoms): 3,954 s on 32 vCPUs (AMD EPYC).", "rev-vdW-DF2 relaxation of a molecule, and its single points in four functionals, in VASP, 2 runs (2 atoms): 132 to 278 s each on 16 vCPUs (AMD EPYC, Intel Xeon)."]}